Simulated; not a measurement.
{"formula": "ErAcPdSe3", "space_group": "P2_1/m", "property": "effective masses", "method": {"name": "r²SCAN+rVV10 without spin–orbit coupling or phonons, as the bare bands' conductivity masses, averaged over each edge's carriers at 300 K", "program": "Our DFT code and BoltzTraP2 26.3.1"}, "notes": ["A carrier's mass is the harmonic mean over directions.", "The distance to the next band is the least at one k-point, among the states within 0.1 eV of the edge.", "Real 4f levels, which are left out, can lie within the gap, and then take the place of a band edge.", "Coordinates of k are in the reciprocal axes of the conventional cell.", "The remaining notes are on the crystal's structure and ground state.", "Er is calculated as trivalent, with its 4f electrons held in the core, so their moment and levels are left out. Its PAW file is pslibrary's, regenerated with an added f projector that was set by agreement with VASP.", "The ground state's values with spin–orbit coupling are our DFT code's without it, plus the changes that VASP finds in r²SCAN, since our DFT code can't add it with our PAW files that hold 4f electrons in the core."], "caution": "Some of these results are doubtful; see the notes after them.", "values": {"electron_mass_mₑ": 0.44, "electron_masses_by_direction_mₑ": {"at 7° from a": 0.28, "along b": 0.34, "at 7° from the normal to the ab plane": 2.6}, "electron_density_of_states_mass_mₑ": 0.69, "effective_density_of_conduction_states_at_300_K_per_cm3": 1.5e+19, "conduction_bottom_at": "zone-boundary point k = (0, 0, 0.5)", "distance_to_the_next_conduction_band_eV": 0.27, "hole_mass_mₑ": 0.74, "hole_masses_by_direction_mₑ": {"along b": 0.36, "at 2° from a": 1.1, "at 2° from the normal to the ab plane": 3.4}, "hole_density_of_states_mass_mₑ": 0.9, "effective_density_of_valence_states_at_300_K_per_cm3": 2.2e+19, "valence_top_at": "Γ", "distance_to_the_next_valence_band_eV": 0.21}, "structure": {"cell": {"a": 7.779, "b": 4.101, "c": 9.607, "beta": 105.9}, "sites": [["Er", "2e", 0.197, 0.25, 0.1701], ["Pd", "2e", 0.5862, 0.25, 0.6016], ["Ac", "2e", 0.7324, 0.25, 0.2918], ["Se", "2e", 0.0688, 0.25, 0.8601], ["Se", "2e", 0.2116, 0.25, 0.4594], ["Se", "2e", 0.5672, 0.25, 0.8622]], "relaxed_in": "r²SCAN+rVV10", "starting_structure": "a calculated one from the Alexandria database"}, "ground_state": {"method": "r²SCAN+rVV10", "program": "our DFT code", "energy_above_hull_meV_per_atom": 32, "magnetic_order_without_4f_moments": "none"}, "notes_on_the_results": {"notes": ["The gap of these bands, 0.34 eV, is well under HSE06's with spin–orbit coupling, 0.68, so a light band's mass is probably too light.", "The remaining notes are on the crystal's structure and ground state.", "In r²SCAN+rVV10, a gap as narrow as this crystal's is often half the real one, or less."], "on_the_method": {"known_error": "These bands' gap is far from HSE06's, which our tests don't cover, and a light band's mass can then be off by a factor of two or more."}}, "run_times": {"this_property": ["Our DFT code, r²SCAN+rVV10 single point with band energies, 6 runs (12 atoms, 80 k-points): from 39 s (bands at 56 k-points) to 2.1 min (bands at 255 k-points) on 16 vCPUs (Intel Xeon), summing to 7.3 min.", "BoltzTraP2, band interpolation and Boltzmann transport (12 atoms, 4 bands, 699 irreducible k-points): 20 s on 4 vCPUs (Intel Xeon).", "Together these used 2.0 vCPU-hours."]}}